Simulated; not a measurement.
{"formula": "CaCuO2", "space_group": "Cmmm", "property": "vacancy", "of": {"defect": "Cu vacancy", "charge": 0}, "method": {"name": "r²SCAN supercell, relaxed in a fixed cell", "program": "dft", "known_error": "In 25 pure metals the vacancy's energy was 0.3 eV from the measured one on average and up to 1.1 eV off, and five vacancies other than O's in compounds with a gap were 0.2 to 1.1 eV too low; no alloy or metallic compound was checked, and of magnetic compounds only two oxides, whose O vacancies were 0.3 and 0.9 eV too high."}, "notes": ["It is in an antiferromagnetic supercell of 128 atoms that repeats every 12.5 Å.", "In the compound the chemical potential of Cu is at most its element's, and wherever it is lower, the vacancy costs less by as much.", "Only the neutral defect was calculated, though in a crystal with a gap a charged one may cost less.", "The remaining notes are on the crystal's structure and ground state.", "The crystal's relaxation began in space group P2_12_12 with 16 atoms in the primitive cell, and ended within 0.03 Å of the higher symmetry of space group Cmmm.", "A real form can lie above another if it is made at high pressure or temperature. DFT can also misrank two forms, as r²SCAN puts rutile above anatase, and hcp Co above bcc.", "r²SCAN can choose the wrong magnetic order, or give one to a crystal that really has none."], "caution": "Some of these results are doubtful; see the notes after them.", "values": {"formation_energy_with_its_atom_put_in_its_element_eV": 1.81, "the_same_with_no_atom_moved_eV": 2.92, "element_as": "fcc Cu (space group Fm-3m)", "change_of_net_moment_muB": 1.0}, "structure": {"cell": {"a": 5.408, "b": 11.029, "c": 3.143}, "sites": [["Ca", "4i", 0, 0.1357, 0], ["Cu", "4j", 0, 0.3775, 0.5], ["O", "4f", 0.25, 0.25, 0.5], ["O", "4h", 0.2461, 0, 0.5]], "relaxed_in": "r²SCAN", "starting_structure": "a calculated one from the Materials Project"}, "ground_state": {"method": "r²SCAN", "program": "dft", "energy_above_hull_meV_per_atom": 57, "magnetic_order": "antiferromagnetic"}, "notes_on_the_results": {"notes": ["Another defect let the crystal relax to a form that is 9 meV per atom lower, so the crystal is unstable at 0 K, and these numbers are for the undistorted form.", "Relaxing moves the nearest atoms: 4 O by 0.17 Å outwards.", "The crystal's gap in r²SCAN is 0.87 eV, and the vacancy leaves 3.0 empty states in it, about 0.3 eV above the valence band. Further empty levels lie down to about 0.1 eV under the conduction band.", "Many real oxides, nitrides and halides trap a hole on one or two anions beside a cation's vacancy, and a functional without exact exchange tends to spread it. So such a vacancy's empty levels may lie much deeper in the gap, and nothing here shows that it is a shallow acceptor.", "A learned potential (PET-OMat) gave DFT its first guess. It also pushed the atoms around this vacancy to look for other minima, and the lowest that it reached in that way led DFT to a higher form. Four further starting structures for DFT had a new bond between two of the vacancy's anions. Those gave no clearly lower form. Also relaxed: the same site from a pushed guess, 0.29 eV higher (its largest move is Cu's 1.35 Å and its shortest new contact is Cu–O at 3.25 Å); the same site from a starting structure with bonded anions, 1.85 eV higher (its largest move is O's 0.69 Å and its shortest new contact is O–O at 1.49 Å).", "The remaining notes are on the crystal's structure and ground state.", "Another structure of this formula, one from the Materials Project in space group P4/mmm, lies 49 meV per atom below the crystal.", "Without a U, the gap in r²SCAN of a compound with moments on an open d shell can be several times too narrow."]}, "run_times": {"this_property": ["The learned potential PET-OMat, relaxations of a supercell with a vacancy (127 atoms, 1 defect position): 84 s on 16 vCPUs (AMD EPYC).", "r²SCAN relaxation in a fixed cell, 7 runs (2×2×2 k-mesh, spin-polarised): from 2.4 min (128 atoms, 4 steps) to 7.0 min (127 atoms, 9 steps) on 16 vCPUs (AMD EPYC), summing to 29 min.", "r²SCAN single point, 13 runs (spin-polarised): from 22 s (32 atoms, 108 k-points) to 4.9 min (127 atoms, 3×3×3 k-mesh) on 16 vCPUs (AMD EPYC), summing to 31 min.", "r²SCAN single point (32 atoms, 32 k-points, spin-polarised): 31 s on 4 vCPUs (AMD EPYC).", "Together these used 16 vCPU-hours.", "Its runs, timed or not, include those on the perfect crystal, but not any shared ones behind its element's energy."]}}